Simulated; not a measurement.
{"formula": "Cs4Bi2MnCl12", "space_group": "R-3m", "property": "band gap", "method": {"name": "HSE06, without phonons or spin–orbit coupling, but for the values that name the coupling", "program": "dft", "known_error": "In our tests on 44 magnetic insulators of 3d metals, HSE06 missed the measured gap, mostly an edge of absorption, by 0.7 eV on average, and was usually too wide."}, "notes": ["Excitations within a partly filled d shell can absorb light far below this gap.", "That is with the moments along c, and is only an estimate, since a magnet's band edges may be other states in the two methods.", "The remaining notes are on the crystal's structure and ground state.", "r²SCAN+U+rVV10 can choose the wrong magnetic order, or give one to a crystal that really has none."], "caution": "The crystal's structure or ground state is in some doubt; see the notes after the results.", "structure": {"cell": {"a": 7.474, "c": 36.689}, "sites": [["Cs", "6c", 0, 0, 0.1257], ["Cs", "6c", 0, 0, 0.3763], ["Bi", "6c", 0, 0, 0.2467], ["Mn", "3a", 0, 0, 0], ["Cl", "18h", 0.1586, 0.8414, 0.9605], ["Cl", "18h", 0.1664, 0.8336, 0.208]], "relaxed_in": "r²SCAN+U+rVV10 (U = 1.7 eV on Mn)", "starting_structure": "a calculated one from the Open Quantum Materials Database"}, "values": {"band_gap_eV": 3.9, "gap_type": null, "least_direct_gap_eV": null, "band_gap_with_spin_orbit_eV": 3.15, "sizes_of_the_largest_moments_within_atomic_spheres_μB": {"Mn": 4.46}}, "ground_state": {"method": "r²SCAN+U+rVV10", "program": "dft", "energy_above_hull_meV_per_atom": 0, "band_gap_eV": 3.35, "band_gap_with_spin_orbit_eV": 2.6, "magnetic_order": "antiferromagnetic", "kind_of_order_is_decided_in_this_method": false}, "notes_on_the_results": {"notes": ["Whether the gap is direct is left open, since the calculated cell, of 38 atoms, is nearly 4 copies of a smaller one, whose bands it folds together.", "The gap with spin–orbit coupling is HSE06's, less the 0.75 eV that the coupling takes from the gap in r²SCAN+U+rVV10 on this structure.", "The remaining notes are on the crystal's structure and ground state.", "The magnetic order is undecided, since the lowest states are too close to rank with confidence. The spins lie 7.5 Å or more apart and hardly couple, so they would be paramagnetic at all but the lowest temperatures.", "The gap depends on the order: in r²SCAN+U+rVV10 and on the same k-points, another state, with a net moment of 5.0 μB per formula unit, has a gap that is 0.14 eV narrower.", "The ground state's band edges weren't searched for again with spin–orbit coupling, so its gap with that may be too wide."]}, "run_times": {"this_property": ["HSE06 single point with band energies (38 atoms, 6 k-points, bands at 4 k-points, spin-polarised): 83 s on 32 vCPUs (AMD EPYC)."]}}